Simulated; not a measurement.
{"formula": "Cu2SiS3", "space_group": "Cc", "property": "effective masses", "method": {"name": "r²SCAN without spin–orbit coupling or phonons, as the bare bands' conductivity masses, averaged over each edge's carriers at 300 K", "program": "The DFT code and BoltzTraP2 26.3.1"}, "notes": ["A carrier's mass is the harmonic mean over directions.", "The distance to the next band is the least at one k-point, among the states within 0.1 eV of the edge.", "Coordinates of k are in the reciprocal axes of the conventional cell.", "The remaining notes are on the crystal's structure and ground state.", "A crystal with this formula and space group has been made, but this one began from another, predicted structure, and needn't have the same arrangement of atoms.", "r²SCAN puts Cu's and Ag's filled d levels too high, so such a compound's gap is typically 0.6 to 1.1 eV too narrow, and can close."], "caution": "Some of these results are doubtful; see the notes after them.", "values": {"electron_mass_mₑ": 0.74, "electron_masses_by_direction_mₑ": {"at 3° from c": 0.34, "along b": 1.3, "at 3° from the normal to the bc plane": 3.0}, "electron_density_of_states_mass_mₑ": 1.6, "effective_density_of_conduction_states_at_300_K_per_cm3": 5e+19, "conduction_bottom_at": "near k = (0, 0.57, 0)", "distance_to_the_next_conduction_band_eV": 0.99, "hole_mass_mₑ": 0.96, "hole_masses_by_direction_mₑ": {"at 8° from c": 0.48, "at 8° from the normal to the bc plane": 1.4, "along b": 3.4}, "hole_density_of_states_mass_mₑ": 1.2, "effective_density_of_valence_states_at_300_K_per_cm3": 3.3e+19, "valence_top_at": "Γ", "distance_to_the_next_valence_band_eV": 0.06}, "structure": {"cell": {"a": 10.975, "b": 6.319, "c": 7.01, "beta": 120.54}, "sites": [["Cu", "4a", 0, 0.0807, 0], ["Cu", "4a", 0.1671, 0.4139, 0.5263], ["Si", "4a", 0.3163, 0.0831, 0.9914], ["S", "4a", 0.1274, 0.0865, 0.3744], ["S", "4a", 0.2924, 0.4044, 0.9005], ["S", "4a", 0.4456, 0.0746, 0.3682]], "relaxed_in": "r²SCAN", "starting_structure": "a calculated one from the Alexandria database"}, "ground_state": {"method": "r²SCAN", "program": "dft", "energy_above_hull_meV_per_atom": 22, "magnetic_order": "none"}, "notes_on_the_results": {"notes": ["The gap of these bands, 0.98 eV, is well under HSE06's with spin–orbit coupling, 1.76, so their edges may be other states than the real ones, or have other shapes.", "The remaining notes are on the crystal's structure and ground state.", "Another structure of this formula, one from the Materials Project in space group Cc too but with its atoms arranged differently, lies 16 meV per atom below the crystal."], "on_the_method": {"known_error": "These bands' gap is far from HSE06's, which our tests don't cover, and a light band's mass can then be off by a factor of two or more."}}, "run_times": {"this_property": ["r²SCAN single point with band energies, 5 runs (12 atoms, 120 k-points): from 10 s (bands at 80 k-points) to 19 s (bands at 320 k-points) on 16 vCPUs (AMD EPYC), summing to 78 s.", "BoltzTraP2, band interpolation and Boltzmann transport (12 atoms, 4 bands, 598 irreducible k-points): 7 s on 4 vCPUs (Intel Xeon).", "Together these used 21 vCPU-minutes."]}}